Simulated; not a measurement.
{"formula": "NaAu(IO3)4", "space_group": "P1", "property": "spin–orbit splittings at the band edges", "method": {"name": "r²SCAN with spin–orbit coupling", "program": "dft", "known_error": "In our tests on 11 semiconductors with no atom heavier than tellurium, r²SCAN's split-off energies were typically 5% under the measured ones (in Carrier and Wei, arXiv:cond-mat/0403409), while its gaps are usually too narrow, and its spin splittings have had only one test against measurement (Sakano et al., arXiv:1205.3005)."}, "notes": ["The bands, and so the gap, were made self-consistent with spin–orbit coupling, with no atom moved.", "Coordinates of k are in the reciprocal axes of the conventional cell.", "The remaining notes are on the crystal's structure and ground state.", "A real form can lie above another if it is made at high pressure or temperature. DFT can also misrank two forms, as r²SCAN puts rutile above anatase, and hcp Co above bcc.", "In our tests on compounds of Rh, Ir, Pd, Pt or Au with oxygen or a halogen, the gap in r²SCAN was typically 30 to 50% narrower than HSE06's, which may itself be too wide."], "structure": {"cell": {"a": 5.56, "b": 7.022, "c": 8.223, "alpha": 106.17, "beta": 95.71, "gamma": 110.17}, "sites": [["Na", "1a", -0.0083, -0.007, 0.0094], ["Au", "1a", 0.2297, 0.0044, 0.464], ["I", "1a", 0.3263, 0.6311, 0.1607], ["I", "1a", 0.331, 0.7065, 0.6967], ["I", "1a", 0.6397, 0.3518, 0.8476], ["I", "1a", 0.708, 0.3058, 0.3309], ["O", "1a", 0.0369, 0.382, 0.0881], ["O", "1a", 0.089, 0.7833, 0.5749], ["O", "1a", 0.1112, 0.7863, 0.2296], ["O", "1a", 0.1803, 0.7228, 0.8811], ["O", "1a", 0.3134, 0.233, 0.691], ["O", "1a", 0.3508, 0.2209, 0.3452], ["O", "1a", 0.4657, 0.6452, 0.3725], ["O", "1a", 0.4893, 0.3127, 0.0283], ["O", "1a", 0.6051, 0.9645, 0.7715], ["O", "1a", 0.6492, 0.6214, 0.8821], ["O", "1a", 0.7081, 0.046, 0.221], ["O", "1a", 0.8456, 0.3395, 0.5509]], "relaxed_in": "r²SCAN", "starting_structure": "a measured one from the Crystallography Open Database"}, "values": {"r²SCAN_gap_without_the_coupling_eV": 2.57, "r²SCAN_gap_with_the_coupling_eV": 2.56, "valence_top_at": "near k = (−0.33, 0.54, 0.33)", "conduction_bottom_at": "near k = (0.21, 0.29, −0.42)", "valence_spin_splitting_meV": 71, "conduction_spin_splitting_meV": 44}, "measured": ["Measured: band gap 2.6 eV."], "ground_state": {"method": "r²SCAN", "program": "dft", "energy_above_hull_meV_per_atom": 7, "magnetic_order": "none"}, "notes_on_the_results": {"notes": ["Without the coupling, neither edge is a threefold level that lies clear of the other bands, so no split-off energy is given.", "Spins at the valence edge: the band's two branches lie 71 meV apart, with their spins roughly along [1 2 1]. The edge is a valley away from the k-points at which time reversal makes them meet, so it has no linear coefficient. Of such points the band comes nearest to the edge at the zone-boundary point k = (0, 0, 0.5), 34 meV lower, near which its branches part by 2αk, with α of 0.14 eV Å roughly along [2 −3 0], 0.06 roughly along [3 2 1], and next to nothing at right angles to both.", "Spins at the conduction edge: the band's two branches lie 44 meV apart, with their spins roughly along [1 3 0]. The edge is a valley away from the k-points at which time reversal makes them meet, so it has no linear coefficient. Of such points the band comes nearest to the edge at the zone-boundary point k = (0.5, 0, −0.5), 12 meV higher, near which its branches part by 2αk, with α of 0.17 eV Å roughly along [1 0 −3], 0.07 roughly along [2 3 1], and next to nothing at right angles to both.", "The remaining notes are on the crystal's structure and ground state.", "The crystal lies 7 meV per atom above another structure of this formula, a measured one (COD 4336341) in space group P2_1/c."]}, "run_times": {"this_property": ["r²SCAN+SOC single point with band energies (18 atoms, 48 k-points, with a search for the band edges over many further k-points): 91 s on 16 vCPUs (AMD EPYC)."]}}